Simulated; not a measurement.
{"formula": "In2Ga3As3S3", "space_group": "Pmm2", "property": "refractive index and optical absorption", "method": {"name": "r²SCAN+rVV10 by independent particles, moved to HSE06's gap, without excitons, local fields, phonons or spin–orbit coupling", "program": "dft", "known_error": "In our tests on 54 crystals with direct gaps over 1.2 eV, it missed the refractive index measured below the gap by 3% on average, while Abbe numbers were about a quarter too high, and absorption near the edge was often only half the measured."}, "notes": ["The onsets share the error of HSE06's gap. In our tests on 150 semiconductors to which it gave 1 to 4 eV, HSE06 missed the measured gap by 0.3 eV on average, and was up to about 1 eV too narrow in ionic ones.", "The remaining notes are on the crystal's structure and ground state.", "The gap in r²SCAN+rVV10 is typically 20 to 30% too narrow, by our tests."], "caution": "Some of these results are doubtful; see the notes after them.", "values": {"refractive_index_at_long_wavelengths": 2.79, "electronic_permittivity": 7.76, "refractive_index_at_589_nm": 3.16, "refractive_index_at_589_nm_by_polarisation": {"along a": 3.13, "along b": 3.14, "along c": 3.21}, "birefringence_at_long_wavelengths": 0.016, "birefringence_at_589_nm": 0.078, "abbe_number": null, "onset_of_direct_absorption_at_1_per_μm_eV": 1.91, "onset_above_band_gap_eV": 0.19, "onset_of_direct_absorption_at_10_per_μm_eV": 3.03, "direct_absorption_at_589_nm_per_μm": 2.0, "efficiency_of_an_ideal_solar_cell_0.5_μm_thick_by_direct_absorption_percent": 22.7}, "structure": {"cell": {"a": 3.981, "b": 12.082, "c": 5.595}, "sites": [["In", "2g", 0, 0.3412, 0], ["Ga", "1a", 0, 0, 0.0314], ["Ga", "2h", 0.5, 0.1656, 0.5267], ["As", "1c", 0.5, 0, 0.7796], ["As", "2g", 0, 0.1656, 0.2763], ["S", "1b", 0, 0.5, 0.2558], ["S", "2h", 0.5, 0.3339, 0.7208]], "relaxed_in": "r²SCAN+rVV10", "starting_structure": "a calculated one, made by putting other elements into a structure from the Materials Project or the Crystallography Open Database and relaxing it with the learned potential PET-OMat"}, "ground_state": {"method": "r²SCAN+rVV10", "program": "dft", "energy_above_hull_meV_per_atom": 35, "magnetic_order": "none"}, "notes_on_the_results": {"notes": ["Every transition is moved up by 0.46 eV, which makes the least direct gap 1.72 eV, as in HSE06. That is also its band gap.", "The transition across r²SCAN+rVV10's least direct gap, at Γ, is allowed: its Kane energy 2|p|²/m is 2.49 eV, as a mean over polarisations (7.5 along a, 0.00 along b and 0.00 along c). Another strong transition lies only 0.08 eV higher, and isn't counted.", "Some polarisation reaches 1 per μm at 1.77 eV, and at 2.15 eV all of them do, a spread of 0.38 eV. By axis, it is first reached at 1.77 eV along a, 2.15 eV along b and 2.06 eV along c.", "Up to 9 eV, the mean ε₂, smoothed, has a peak of 16 at 5.6 eV.", "Light of 589 nm lies above the direct gap, so the index there is the real part of a complex one, which we haven't tested and which can change fast with the wavelength. The mean index rises by 0.1802 from 656 to 486 nm, for an Abbe number of 12.0, which doesn't count, since the crystal absorbs at or near those wavelengths.", "Sunlight (AM1.5G) offers 21.9 mA/cm² above the band gap of 1.72 eV, of which a film 500 nm thick on a mirror, with no reflection at its front, absorbs 17.4. With only the radiative loss of a perfect absorber with that gap, a film's efficiency would be 22.7%."]}, "run_times": {"this_property": ["HSE06 single point with band energies (11 atoms, 64 k-points, bands at 3 k-points): 28 s on 16 vCPUs (AMD EPYC).", "r²SCAN+rVV10 single point with independent-particle optics, 2 runs (11 atoms, 64 k-points): 34 s (1 k-point for the optics, 17 empty bands) and 5.1 min (50 empty bands) on 4 vCPUs (AMD EPYC).", "Together these used 30 vCPU-minutes."]}}